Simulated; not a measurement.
{"formula": "Sr3Cu8Sn4", "space_group": "P6_3mc", "property": "electric field gradients and quadrupole couplings", "method": {"name": "r²SCAN", "program": "dft", "known_error": "In our tests on 74 crystals, 83 quadrupole couplings of various elements lay typically 10% from the measured ones, and within 25% four times in five, though small ones can be far off."}, "notes": ["Spin–orbit coupling is left out, which can move the gradients at and beside Sn. In our tests it moved some heavy elements' by next to nothing, and Bi's in Bi₂Se₃ by over half."], "caution": "Some of these results are doubtful; see the notes after them.", "structure": {"cell": {"a": 9.299, "c": 7.86}, "sites": [["Sr", "6c", 0.4751, 0.5249, 0], ["Cu", "2a", 0, 0, 0.2273], ["Cu", "2b", "1/3", "2/3", 0.3346], ["Cu", "6c", 0.0968, 0.9032, 0.98], ["Cu", "6c", 0.1593, 0.8407, 0.6748], ["Sn", "2b", "1/3", "2/3", 0.6802], ["Sn", "6c", 0.165, 0.835, 0.2959]], "relaxed_in": "r²SCAN", "starting_structure": "a calculated one from the Materials Project"}, "values": {"sites": null}, "ground_state": {"method": "r²SCAN", "program": "dft", "energy_above_hull_meV_per_atom": 54, "magnetic_order": "none"}, "notes_on_the_results": {"notes": ["The gradients are for atoms at rest. Vzz is the tensor's principal value of largest size, in 10²¹ V/m², and η its asymmetry. C_Q is the size of eQVzz/h, for ⁶³Cu, which has spin 3/2 and Q = −220 mb (Stone, IAEA, INDC(NDS)-0833, 2021). A site's number counts its element's sites in the structure's order. None is given as a value, since a gradient at Cu didn't settle.", "At Cu1, Vzz = +0.76 along c and η = 0, so ⁶³Cu has C_Q = 4.06 MHz and its NQR line at 2.03 MHz. A coarser mesh of k-points changes it by 7%.", "The gradient at Cu2 didn't settle, since its Vzz of about +0.28 changes by 0.12 on a coarser mesh of k-points.", "At Cu3, Vzz = +3.07 at right angles to c and η = 0.43, so ⁶³Cu has C_Q = 16.3 MHz and its NQR line at 8.42 MHz.", "At Cu4, Vzz = −0.65 at 26° to its shortest bond (to Cu) and η = 0.75, so ⁶³Cu has C_Q = 3.46 MHz and its NQR line at 1.89 MHz. A coarser mesh of k-points changes it by 14%.", "By Löwdin's projections, Cu1's d orbitals hold 9.80 electrons, and dxy + dx²−y² − (dxz + dyz)/2 − dz² is 0.00, with z along the axis of Vzz; Cu3's d orbitals hold 9.79 electrons, and dxy + dx²−y² − (dxz + dyz)/2 − dz² is −0.01, with z along the axis of Vzz; Cu4's d orbitals hold 9.76 electrons, and dxy + dx²−y² − (dxz + dyz)/2 − dz² is +0.01, with z along the axis of Vzz. These counts move charge from anions to cations, so they compare only between sites with like neighbours, and to about 0.03 electron. A positive imbalance makes Vzz more positive, but uneven p orbitals, which aren't counted, often outweigh it.", "Vzz at other sites: Sr −2.77 (with η = 0.89, so of unsure sign), Sn1 −3.76, Sn2 +5.56.", "At another element's site that isn't called unsure, a coarser mesh of k-points may change the gradient by up to a quarter, or by 0.04 × 10²¹ V/m² where it is small."]}, "run_times": {"this_property": ["r²SCAN single point with electric field gradients, 2 runs (30 atoms): 57 s (150 k-points) and 87 s (252 k-points) on 16 vCPUs (AMD EPYC).", "r²SCAN single point (30 atoms, 189 k-points): 82 s on 16 vCPUs (AMD EPYC).", "Together these used 60 vCPU-minutes."]}}